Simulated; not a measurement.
{"property": "hyperfine couplings of a paramagnetic defect, as ESR and ENDOR would see them", "host": "θ-Al₂O₃", "formula": "Al2O3", "defect": "Hf on a site of Al next to a vacancy of O", "symbol": "Hf_Al–v_O", "charge": 0, "spin_S": "1/2", "lies_on": "site 2 of Al's 2 kinds (6 O at a mean 1.93 Å in the crystal) and site 3 of O's 3 kinds (3 Al at a mean 1.79 Å in the crystal)", "method": "Every coupling is calculated by DFT, and not measured, in the plane-wave PAW program VASP 6.6.1 (a patched build), with the tensors as in Szász, Hornos, Marsman and Gali (Phys. Rev. B 88, 075202). Each is under its method's name: the screened hybrid HSE06; DD-PBE0, an unscreened hybrid with a share of 1/ε∞ = 0.332 of exact exchange (with ε∞ from r²SCAN in our DFT code); the meta-GGA r²SCAN; or the GGA PBEsol. With less exact exchange a trapped carrier tends to spread further. The cell has 190 sites, on r²SCAN's lattice from our DFT code, with the Γ point alone, a cutoff of 400 eV and the PAW files Al_GW, Hf_sv and O. The starting structure and the spin came from an earlier search over sites, shapes and spins, in r²SCAN and HSE06 in our DFT code. HSE06 relaxed it at that spin, aiming at forces under 0.05 eV/Å. Each method was then made self-consistent at that one structure and spin, from HSE06's orbitals. The contact term includes VASP's perturbative term for the core's polarisation at O, which VASP finds with a GGA's potential in every method. It leaves out the frozen core's polarisation at Al and Hf. No quadrupole coupling is given for Hf, as the field gradient there depends too much on the PAW file or on spin–orbit coupling. The calculation is scalar-relativistic, with no spin–orbit coupling, and so has no g shift and no orbital term. It has no vibrations either. Nuclear spins, moments and abundances are from EasySpin's table, after Stone (IAEA INDC(NDS)-0658 and 0650).", "lab_check": "Couplings of a host's own d metal, or of a guest like it, with spin in its d shell are hardly checked, and may be as poor as those of other transition metals. For transition-metal guests' own nuclei, the method missed its check against 28 measured couplings: HSE06's median error in a coupling's size was 39%, with 8 within 30%. DD-PBE0's was 39%, r²SCAN's 51% and PBEsol's 48%. Even the 16 d³ and d⁵ ions of V to Fe, which have little orbital moment, were all too small in size in HSE06, by 30 to 57%. The 5 d⁷ and d⁸ ions of Co, Ni and Cu, whose orbital term is left out, were all too large, by 15 to 216%. For nuclei other than transition-metal guests' own, the method passed its check against 73 measured couplings of 45 centres: HSE06's median error in a coupling's size was 7%, with 65 within 30%. DD-PBE0's was 7%, r²SCAN's 10% and PBEsol's 19%. HSE06's median error in 16 measured quadrupole couplings' sizes was 8%, and 58 of 71 centres had the point group of their source's model. Signs weren't checked, and many of the measured values were read from abstracts or from others' tables. Another 8 measured centres have no finished calculation.", "known_error": "In tests in HSE06 on a few centres, the largest coupling of the atom with the most spin changed by up to 7% in a cell twice as large (5 centres, in SiC, AlN, Si₃N₄ and HfO₂), by up to 3% with a higher cutoff and finer grids (9 centres), and by under 1% when relaxed further (10). In the first two of those tests, weaker couplings changed by up to 11% and 6%. All of those were at the Γ point. For five more centres in smaller cells of InGaZnO₄, In₂O₃ and ZnO, three of them at a mean-value point, the higher cutoff and finer grids changed none by over 4%. In narrower gaps the spin reaches further, and the errors are larger: for Se⁺ in Si, in PBEsol, 512 sites on a mesh changed the nearest Si's coupling by about 20%, and a weaker one by over a factor of two. Each PAW file was tested on a few small radicals or free ions, against all-electron X2C in PySCF in the same functional, with the coupling's operator by our own code. Each isotope below has VASP's error in a for the worst test with s-like spin, and for the worst with pure p or d spin, whose a comes from polarisation alone, where there was such a test. Those errors are percentages of the all-electron HSE06 value, and a positive one lies on the side away from zero. With p or d spin, much of r²SCAN's and PBEsol's difference from HSE06 in a is this error in the core's treatment, so b and the atoms' spins compare the functionals more fairly. The field gradients weren't tested in that way. Quadrupole couplings of B, Zn, Ga, Ge and In may be somewhat off. Searching 61 defects again, with three times the random moves, found a lower state at 7 of their 183 stable charges (4%).", "definitions": "Couplings are for H = S·A·I, with the state's whole spin S, and include the sign of the isotope's magnetic moment. The isotropic part a is the contact term. The axial part b is half of the dipolar principal value of largest size, so an axial tensor has a + 2b along its axis and a − b across it. At g = 2, 28.0 MHz splits a line by 1 mT. Vzz is the electric field gradient's principal value of largest size, and η is |Vxx − Vyy|/|Vzz|. In the methods other than HSE06, b and Vzz are from the principal values whose axes lie nearest to HSE06's. An atom's spin is the net spin, in electrons, of all the space that is nearer to it than to any other atom, so a vacancy's is shared among its neighbours. The parts by angular momentum are those within its PAW sphere, which misses much of a diffuse orbital and can take in some of a neighbour's. Places are in Å from the defect's middle. They and the axes are in the Cartesian frame of the primitive cell below. A small v is a vacancy.", "notes": ["Spin lies in the d shell of Hf. Except in high-spin d⁵ and octahedral d³, the missing orbital term can change its couplings by up to a factor of three, or even their sign.", "The quadrupole coupling of Al may be somewhat too small, through its PAW file."], "structure_in_HSE06": {"in_words": "One Hf lies 0.30 Å from a 6-fold site of Al, with 5 O at 2.07 to 2.27 Å. A 3-fold site of O is empty, 1.57 Å from the Hf.", "atoms_as_element_x_y_z_spin": ["Hf -0.77 0.00 -0.14 0.48", "Al 1.66 -1.40 0.42 0.13", "Al 1.66 1.40 0.42 0.13", "O -1.42 1.58 1.02 0.04", "O -1.42 -1.58 1.02 0.04", "O -0.92 1.55 -1.61 0.03", "O -0.92 -1.56 -1.61 0.03", "O -2.93 0.00 -0.85 0.01", "O 1.24 0.00 -2.40 0.01"]}, "spin_on_all_atoms_by_element": {"HSE06": {"Al": 0.29, "Hf": 0.48, "O": 0.24}, "DD-PBE0": {"Al": 0.28, "Hf": 0.48, "O": 0.23}, "r²SCAN": {"Al": 0.29, "Hf": 0.48, "O": 0.24}, "PBEsol": {"Al": 0.3, "Hf": 0.44, "O": 0.26}}, "isotopes": {"¹⁷⁷Hf": {"I": "7/2", "γ/2π_MHz/T": 1.728, "Q_barn": 3.37, "natural_abundance_percent": 18.6, "tests_on_radicals": {"with pure d spin": "none", "with s-like spin": {"all_electron_a_in_HSE06_MHz": 511, "VASP's_error_percent": {"HSE06": 10, "r²SCAN": 10, "PBEsol": 12}}, "VASP's_error_in_b_in_HSE06_percent": -7}}, "²⁷Al": {"I": "5/2", "γ/2π_MHz/T": 11.103, "Q_barn": 0.1466, "natural_abundance_percent": 100.0, "tests_on_radicals": {"with s-like spin": {"all_electron_a_in_HSE06_MHz": 640, "VASP's_error_percent": {"HSE06": -1, "r²SCAN": -5, "PBEsol": 0}}, "with pure p spin": {"all_electron_a_in_HSE06_MHz": -118, "VASP's_error_percent": {"HSE06": 4, "r²SCAN": 11, "PBEsol": -4}}, "VASP's_error_in_b_in_HSE06_percent": 0}}, "¹⁷O": {"I": "5/2", "γ/2π_MHz/T": -5.774, "Q_barn": -0.0256, "natural_abundance_percent": 0.038, "tests_on_radicals": {"with s-like spin": {"all_electron_a_in_HSE06_MHz": -275, "VASP's_error_percent": {"HSE06": 3, "r²SCAN": 15, "PBEsol": 6}}, "with pure p spin": {"all_electron_a_in_HSE06_MHz": -58.8, "VASP's_error_percent": {"HSE06": 5, "r²SCAN": 69, "PBEsol": 19}}, "VASP's_error_in_b_in_HSE06_percent": 2}}}, "about_the_shells": "No symmetry was imposed on the runs. The approximate point group has those of the crystal's operations that keep the nearby atoms within 0.07 Å (0.2 Å in a flexible network, if its bonds match), and the main spins and their couplings within 15%, in HSE06 or on a mesh if one was run. Spins and tensors are averaged over it, since the supercell and its k-point often have less symmetry than the defect. Where they split like nuclei by more than that, the group found is too low. A shell is the nuclei of one element that lie about as far from the defect's middle and whose principal values match within about 5% of the largest, by symmetry or by chance. Its values are their mean, and its place, neighbours and axis are those of one of them. Only the defect's own atoms, those with the most spin and the most strongly coupled are given, and none that lies nearly as close to the defect's image in the next cell. The values are for one frozen structure, whose spin can be gathered on fewer atoms than ESR finds. A real centre that hops or tunnels between like distortions shows their average, and one on another of the host's sites may differ.", "approximate_point_group": "Cs", "shells": [{"nucleus": "¹⁷⁷Hf", "count": 1, "role": "the defect's own and the one with the most spin in HSE06", "place_Å": "-0.77 0.00 -0.14", "neighbours": "5 O at 2.07 to 2.27 Å", "spin_on_each_atom": {"HSE06": 0.477, "DD-PBE0": 0.484, "r²SCAN": 0.477, "PBEsol": 0.441}, "spin_in_its_sphere_in_HSE06": {"s": 0.003, "p": 0.011, "d": 0.373}, "isotropic_a_MHz": {"HSE06": 26.7, "DD-PBE0": 26.3, "r²SCAN": 45.2}, "axial_b_MHz": {"HSE06": -16.9, "DD-PBE0": -17.2, "r²SCAN": -15.4, "PBEsol": -16.6}, "principal_values_in_HSE06_MHz": [55.8, 31.4, -7.22], "axis_of_b_in_HSE06": "-0.19 0.00 0.98"}, {"nucleus": "²⁷Al", "count": 2, "place_Å": "1.66 -1.40 0.42", "from_the_nearest_atom_with_the_most_spin_Å": 2.86, "neighbours": "3 O at 1.78 to 1.83 Å", "spin_on_each_atom": {"HSE06": 0.133, "DD-PBE0": 0.132, "r²SCAN": 0.133, "PBEsol": 0.138}, "spin_in_its_sphere_in_HSE06": {"s": 0.022, "p": 0.026, "d": 0.006}, "isotropic_a_MHz": {"HSE06": 203, "DD-PBE0": 200, "r²SCAN": 206, "PBEsol": 220}, "axial_b_MHz": {"HSE06": 15.0, "DD-PBE0": 15.2, "r²SCAN": 15.7, "PBEsol": 13.9}, "principal_values_in_HSE06_MHz": [233, 192, 184], "axis_of_b_in_HSE06": "0.87 -0.40 0.28", "quadrupole_coupling_eQVzz/h_MHz": {"HSE06": 5.85, "DD-PBE0": 5.93, "r²SCAN": 5.71, "PBEsol": 5.47}, "η_in_HSE06": 0.84}, {"nucleus": "¹⁷O", "count": 2, "place_Å": "0.77 -2.95 0.15", "from_the_nearest_atom_with_the_most_spin_Å": 3.34, "neighbours": "3 Al at 1.74 to 1.87 Å", "spin_on_each_atom": {"HSE06": 0.034, "DD-PBE0": 0.034, "r²SCAN": 0.035, "PBEsol": 0.035}, "spin_in_its_sphere_in_HSE06": {"s": 0.004, "p": 0.018}, "isotropic_a_MHz": {"HSE06": -37.7, "DD-PBE0": -37.8, "r²SCAN": -41.0, "PBEsol": -37.6}, "core's_part_of_a_in_HSE06_MHz": 2.55, "axial_b_MHz": {"HSE06": -4.14, "DD-PBE0": -4.15, "r²SCAN": -4.41, "PBEsol": -4.07}, "principal_values_in_HSE06_MHz": [-46.0, -33.8, -33.4], "axis_of_b_in_HSE06": "-0.07 0.99 -0.09", "quadrupole_coupling_eQVzz/h_MHz": {"HSE06": 3.97, "DD-PBE0": 3.98, "r²SCAN": 3.83, "PBEsol": 3.74}, "η_in_HSE06": 0.31}, {"nucleus": "²⁷Al", "count": 2, "place_Å": "1.72 4.38 0.43", "from_the_nearest_atom_with_the_most_spin_Å": 5.07, "neighbours": "4 O at 1.74 to 1.80 Å", "spin_on_each_atom": {"HSE06": 0.004, "DD-PBE0": 0.004, "r²SCAN": 0.004, "PBEsol": 0.004}, "spin_in_its_sphere_in_HSE06": {"s": 0.001, "p": 0.002, "d": 0.001}, "isotropic_a_MHz": {"HSE06": 13.7, "DD-PBE0": 13.0, "r²SCAN": 15.0, "PBEsol": 16.4}, "axial_b_MHz": {"HSE06": 1.01, "DD-PBE0": 1.0, "r²SCAN": 1.07, "PBEsol": 1.08}, "principal_values_in_HSE06_MHz": [15.7, 12.7, 12.6], "axis_of_b_in_HSE06": "0.70 0.68 0.19", "quadrupole_coupling_eQVzz/h_MHz": {"HSE06": 5.35, "DD-PBE0": 5.38, "r²SCAN": 5.13, "PBEsol": 5.24}, "η_in_HSE06": 0.47}, {"nucleus": "²⁷Al", "count": 2, "place_Å": "-2.77 -1.46 -2.18", "from_the_nearest_atom_with_the_most_spin_Å": 3.21, "neighbours": "6 O at 1.86 to 2.02 Å", "spin_on_each_atom": {"HSE06": 0.002, "DD-PBE0": 0.002, "r²SCAN": 0.002, "PBEsol": 0.003}, "spin_in_its_sphere_in_HSE06": {"s": 0.001, "p": 0.001}, "isotropic_a_MHz": {"HSE06": 10.9, "DD-PBE0": 10.4, "r²SCAN": 10.9, "PBEsol": 13.0}, "axial_b_MHz": {"HSE06": 0.67, "DD-PBE0": 0.66, "r²SCAN": 0.67, "PBEsol": 0.69}, "principal_values_in_HSE06_MHz": [12.2, 10.3, 10.2], "axis_of_b_in_HSE06": "0.80 0.22 0.56", "quadrupole_coupling_eQVzz/h_MHz": {"HSE06": 3.36, "DD-PBE0": 3.4, "r²SCAN": 3.17, "PBEsol": 3.26}, "η_in_HSE06": 0.12}, {"nucleus": "¹⁷O", "count": 2, "place_Å": "-1.42 -1.58 1.02", "from_the_nearest_atom_with_the_most_spin_Å": 2.07, "neighbours": "2 Al at 1.75 to 1.89 Å and 1 Hf at 2.07 Å", "spin_on_each_atom": {"HSE06": 0.042, "DD-PBE0": 0.042, "r²SCAN": 0.043, "PBEsol": 0.044}, "spin_in_its_sphere_in_HSE06": {"p": 0.018}, "isotropic_a_MHz": {"HSE06": -2.14, "DD-PBE0": -2.52, "r²SCAN": -5.65, "PBEsol": -0.28}, "core's_part_of_a_in_HSE06_MHz": 3.39, "axial_b_MHz": {"HSE06": -4.9, "DD-PBE0": -4.9, "r²SCAN": -4.89, "PBEsol": -4.98}, "principal_values_in_HSE06_MHz": [-11.9, 2.86, 2.66], "axis_of_b_in_HSE06": "0.93 -0.24 0.28", "quadrupole_coupling_eQVzz/h_MHz": {"HSE06": -2.35, "DD-PBE0": -2.37, "r²SCAN": -2.24, "PBEsol": -2.19}, "η_in_HSE06": 0.92}, {"nucleus": "¹⁷O", "count": 2, "place_Å": "-0.92 -1.56 -1.61", "from_the_nearest_atom_with_the_most_spin_Å": 2.15, "neighbours": "3 Al at 1.79 to 2.03 Å and 1 Hf at 2.15 Å", "spin_on_each_atom": {"HSE06": 0.029, "DD-PBE0": 0.029, "r²SCAN": 0.029, "PBEsol": 0.029}, "spin_in_its_sphere_in_HSE06": {"p": 0.005}, "isotropic_a_MHz": {"HSE06": -0.67, "DD-PBE0": -0.76, "r²SCAN": -3.35, "PBEsol": 0.03}, "core's_part_of_a_in_HSE06_MHz": 1.07, "axial_b_MHz": {"HSE06": -2.17, "DD-PBE0": -2.19, "r²SCAN": -2.18, "PBEsol": -2.19}, "principal_values_in_HSE06_MHz": [-5.01, 1.55, 1.47], "axis_of_b_in_HSE06": "0.96 -0.26 0.08", "quadrupole_coupling_eQVzz/h_MHz": {"HSE06": -1.32, "DD-PBE0": -1.32, "r²SCAN": -1.28, "PBEsol": -1.25}, "η_in_HSE06": 0.7}, {"nucleus": "¹⁷O", "count": 2, "place_Å": "2.11 -1.47 2.14", "from_the_nearest_atom_with_the_most_spin_Å": 3.95, "neighbours": "3 Al at 1.78 to 1.87 Å", "spin_on_each_atom": {"HSE06": 0.001, "DD-PBE0": 0.001, "r²SCAN": 0.0, "PBEsol": 0.003}, "spin_in_its_sphere_in_HSE06": {"p": 0.001}, "isotropic_a_MHz": {"HSE06": 0.71, "DD-PBE0": 1.01, "r²SCAN": 1.65, "PBEsol": -0.99}, "core's_part_of_a_in_HSE06_MHz": 0.25, "axial_b_MHz": {"HSE06": -0.98, "DD-PBE0": -0.97, "r²SCAN": -1.06, "PBEsol": -1.02}, "principal_values_in_HSE06_MHz": [2.17, -1.24, 1.21], "axis_of_b_in_HSE06": "0.84 0.00 0.54", "quadrupole_coupling_eQVzz/h_MHz": {"HSE06": 2.85, "DD-PBE0": 2.86, "r²SCAN": 2.69, "PBEsol": 2.62}, "η_in_HSE06": 0.09}], "agreement_between_methods": {"about": "Each is against HSE06. The overlap is 1 − Σ|s − s′|/Σ(|s| + |s′|) over all atoms, and is 1 where their spins are the same. The counts and the mean are over the shells above that have a principal value of 5 MHz or more in HSE06, and the mean is of the changes' sizes, in the principal value whose axis lies nearest to that of HSE06's largest.", "DD-PBE0": {"overlap_of_the_atoms'_spins": 0.99, "shells_with_the_same_sign_of_a": "7 of 7", "same_strongest_shell": true, "mean_change_in_the_largest_principal_value_percent": 2}, "r²SCAN": {"overlap_of_the_atoms'_spins": 0.99, "shells_with_the_same_sign_of_a": "7 of 7", "same_strongest_shell": true, "mean_change_in_the_largest_principal_value_percent": 19}, "PBEsol": {"overlap_of_the_atoms'_spins": 0.96, "shells_with_the_same_sign_of_a": "6 of 7", "same_strongest_shell": true, "mean_change_in_the_largest_principal_value_percent": 13}}, "host_crystal": {"space_group": "C2/m", "primitive_cell_Å": ["0.0000 2.9100 0.0000", "-1.3533 0.0000 5.4554", "5.9045 -1.4550 -0.0128"], "supercell_matrix": [[4, -1, 0], [1, -1, -2], [3, 2, 1]], "nearest_image_Å": 12.9}, "run_times": ["a rough start in PBEsol or PBEsol+U, an HSE06 relaxation, and the couplings in HSE06 and then in the three other methods, in VASP (189 atoms): 5,778 s on 16 vCPUs (AMD EPYC)."]}